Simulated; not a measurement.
{"formula": "AgCuF3", "space_group": "P2_1/c", "property": "relaxed structure and formation energy", "method": {"name": "r²SCAN+U (U = 3 eV on Cu)", "program": "dft", "known_error": "On oxides, oxysalts and halides of mono- and divalent Cu in our tests, each left out of the fit of its elements' energies, it missed measured formation enthalpies by 0.02 eV per atom on average. Its competing phases and elements may have used any of our builds. Put on one zero, their energies agreed within 0.13 meV per atom in nine of ten, but about one magnetic run in fifty ended in another state."}, "notes": ["The hull is built from a list of measured and predicted phases of these elements, in the same method. Most of those were relaxed by a learned potential and then loosely by DFT, which in a few left the potential's cell as it was.", "The energies of the metals with a U, and of O₂, F₂ and Cl₂, each have a shift that is fitted to measured formation enthalpies.", "A label such as F1 counts that element's sites, in the structure's order.", "The formation energy is relative to fcc Ag, Cu's fitted energy and F₂'s fitted energy.", "In our tests on five chlorides and bromides, the gap in r²SCAN with a U was up to 1.5 eV too narrow. We have tested no fluoride, whose gap may be several eV too narrow.", "r²SCAN+U can choose the wrong magnetic order, or give one to a crystal that really has none.", "Where Cu is beyond divalent, the gap and the moments can be false: r²SCAN with a U gave both to LaCuO₃, whose films are paramagnetic metals (Wang et al., arXiv:2504.07369, 2025)."], "caution": "Some of these results are doubtful; see the notes after them.", "structure": {"cell": {"a": 7.026, "b": 5.52, "c": 7.11, "beta": 113.78}, "sites": [["Ag", "4e", 0.0929, 0.2168, 0.1031], ["Cu", "4e", 0.4127, 0.7454, 0.8859], ["F", "4e", 0.1397, 0.6438, 0.2381], ["F", "4e", 0.3175, 0.1178, 0.4601], ["F", "4e", 0.4155, 0.5933, 0.6355]], "relaxed_in": "r²SCAN+U (U = 3 eV on Cu)", "before_relaxation": {"source": "a calculated one from the Alexandria database", "space_group": "P2_1/c", "cell": {"a": 7.192, "b": 5.744, "c": 7.12, "beta": 113.48}, "sites": [["Ag", "4e", 0.0949, 0.2189, 0.1038], ["Cu", "4e", 0.4104, 0.7471, 0.887], ["F", "4e", 0.1376, 0.6476, 0.2395], ["F", "4e", 0.3197, 0.1288, 0.4606], ["F", "4e", 0.4131, 0.6011, 0.637]]}}, "values": {"formation_energy_eV_per_atom": -1.607, "energy_above_hull_meV_per_atom": 0, "band_gap_eV": 1.86, "gap_is_direct": false, "least_direct_gap_eV": 1.87, "density_g_per_cm3": 6.01, "volume_Å3_per_atom": 12.62, "magnetic_order": "antiferromagnetic", "kind_of_order_is_decided_in_this_method": true, "net_moment_μB_per_formula_unit": 0.0, "dimensions_of_bonding": 3, "is_polar": false, "nearest_neighbours_Å": {"Cu–F": 1.88, "Ag–F": 2.37}, "neighbours": {"Ag": "6 F at 2.37 to 2.77 Å and 1 Ag at 2.84 Å [3 more F at 3.28 to 3.36 Å]", "Cu": "6 F (4 at 1.88 to 1.98 and 2 at 2.24 to 2.31 Å) [CuF₆ octahedron, uneven bonds, angles 82 to 98°]", "F1": "1 Cu at 1.88 Å and 3 Ag (1 at 2.37, 1 at 2.44 and 1 at 2.52 Å)", "F2": "2 Cu at 1.90 and 2.24 Å and 2 Ag at 2.38 and 2.45 Å", "F3": "3 Cu (2 at 1.98 and 1 at 2.31 Å, the nearest two 128° apart) and 1 Ag at 2.77 Å"}, "shortest_distances_of_other_pairs_Å": {"Cu–Cu": 3.14, "Ag–Cu": 3.45}, "lowest_mixture_of_other_formulas": [{"formula": "Ag2CuF4", "space_group": "P2_1/c", "share_of_atoms": 0.7, "formation_energy_eV_per_atom": -1.491, "structure_is_from": "our own calculations"}, {"formula": "CuF2", "space_group": "P2_1/c", "share_of_atoms": 0.3, "formation_energy_eV_per_atom": -1.878, "structure_is_from": "the Materials Project"}], "energy_above_that_mixture_meV_per_atom": 0}, "notes_on_the_results": {"notes": ["DFT reaches this structure both by itself and after a learned potential has taken the relaxation's first steps. No distortion of lower symmetry was looked for, except any that an order of spins or orbitals brings, so the crystal may be unstable against one.", "Through its 6 F, Ag shares edges with 3 Ag and 2 Cu, and corners with 2 Ag (Ag–F–Ag 109°) and 6 Cu. Through its 6 F, Cu shares edges with 2 Ag and 2 Cu, and corners with 6 Ag and 4 Cu (Cu–F–Cu 128°).", "Another structure of this formula, one from the Materials Project in space group P-1, is level with the crystal, and has nearly the same volume.", "Occupations of the d shells' natural orbitals, out of 1 for each spin, with U = 3 eV on Cu: Cu, majority 1.00 × 2, 0.99 × 3 and minority 1.00 × 2, 0.99 × 2, 0.22.", "The electrons with a U may settle in several states, and this is the lowest that a search found in this cell.", "The band gap is indirect, from a point near k = (0, 0.33, 0) to Γ. The least direct gap lies at Γ. Here k is in the reciprocal axes of the conventional cell."]}, "run_times": {"relaxation_and_ground_state": ["The learned potential PET-MAD, first guess at the structure, which DFT may not use (20 atoms): 14 s on 4 vCPUs (AMD EPYC).", "r²SCAN+U single point, 15 runs (20 atoms): from 13 s (24 k-points, light settings) to 52 s (36 k-points, spin-polarised) on 4 vCPUs (Intel Xeon), summing to 9.1 min.", "r²SCAN+U single point, 11 runs (spin-polarised): from 11 s (40 atoms, 15 k-points, light settings) to 69 s (20 atoms, 160 k-points) on 16 vCPUs, summing to 5.7 min.", "r²SCAN+U search for the lowest filling of the orbitals, 3 runs (20 atoms, 12 k-points, spin-polarised, light settings): 40 s to 8.0 min each on 4 vCPUs (Intel Xeon), summing to 16 min.", "r²SCAN+U relaxation, 2 runs (20 atoms, spin-polarised): 12 s (24 k-points, 6 steps) and 28 s (36 k-points, 8 steps) on 16 vCPUs.", "r²SCAN+U single point with band energies, 2 runs (20 atoms, 160 k-points, spin-polarised): 67 s (bands at 21 k-points) and 91 s (bands at 95 k-points) on 16 vCPUs (Intel Xeon).", "Together these used 4.1 vCPU-hours."]}}